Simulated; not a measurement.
{"formula": "Bi3IrS6", "space_group": "P2_1/m", "property": "orbital make-up of the electronic states", "method": {"name": "r²SCAN+rVV10, with Löwdin's projections of the states", "program": "our DFT code", "known_error": "In our tests on 61 crystals, our DFT code and VASP agreed within 0.05 eV on a centre and 1 point on a share nine times in ten, but another choice of orbitals often changes a share by 10 to 60% of itself, and typically moves a centre by 0.1 eV, or by 0.3 for an early metal's d and 0.7 for a metal's p."}, "notes": ["Our DFT code projects the states on free atoms' orbitals, made orthogonal by Löwdin's method, and our own script averages over energy, so counts and shares are approximate.", "A shell's centre is the mean energy of the middle 80% of its filled states, over all its element's atoms, and its marks are the means around their 10% and 90% points. Its count includes its share of the bonds, so a formally empty shell has one too.", "Energies are from the valence-band top, and states are counted down to −12 eV, or −17 for Bi 6s, Bi 6p and S 3p. A shell may have gaps between its marks, so its centre is a mean and needn't be a level. Weight in a distant band can pull a mark far out, and the centre too.", "The shares of the highest filled and the lowest empty state are means over any states that are degenerate with them. Those within 0.3 eV can differ, since a flatter band nearby can outweigh that state.", "The rest of the states lies in shells that aren't named, such as most elements' outer s, or in no orbital, as between the atoms. Most metals' empty p shells aren't projected on, so their neighbours' counts and shares take in part of that weight.", "These states are calculated without spin–orbit coupling, which would split Bi 6p and Ir 5d.", "The remaining notes are on the crystal's structure and ground state.", "Without spin–orbit coupling, the gap in r²SCAN+rVV10 of a compound of Pb, Bi or Po can be far wider than the real one, as it is in PbTe and Bi₂Te₃.", "With spin–orbit coupling a gap in r²SCAN+rVV10 is usually too narrow, so it needn't be nearer the real one than the gap without."], "structure": {"cell": {"a": 9.532, "b": 3.801, "c": 13.475, "beta": 102.22}, "sites": [["Bi", "2e", 0.1186, 0.25, 0.1289], ["Bi", "2e", 0.3535, 0.25, 0.8883], ["Bi", "2e", 0.6385, 0.25, 0.4267], ["Ir", "2e", 0.0184, 0.25, 0.6138], ["S", "2e", 0.1158, 0.25, 0.4683], ["S", "2e", 0.4403, 0.25, 0.0931], ["S", "2e", 0.486, 0.25, 0.6886], ["S", "2e", 0.8448, 0.25, 0.0459], ["S", "2e", 0.8367, 0.25, 0.3177], ["S", "2e", 0.8725, 0.25, 0.7346]], "relaxed_in": "r²SCAN+rVV10", "starting_structure": "a calculated one from the Alexandria database"}, "values": {"filled_shells": {"Bi 6s": {"electrons_per_atom": 1.9, "centre_eV": -10.68, "lower_mark_eV": -14.4, "upper_mark_eV": -4.2}, "Bi 6p": {"electrons_per_atom": 2.3, "centre_eV": null, "lower_mark_eV": null, "upper_mark_eV": -1.7}, "Ir 5d": {"electrons_per_atom": 7.6, "centre_eV": -2.85, "lower_mark_eV": -5.8, "upper_mark_eV": -0.7}, "S 3p": {"electrons_per_atom": 4.6, "centre_eV": -3.24, "lower_mark_eV": -6.3, "upper_mark_eV": -1.1}}, "shares_within_0.3_eV_of_the_valence_band_top_percent": {"S 3p": 46, "Ir 5d": 36, "Bi 6p": 11, "Bi 6s": 4, "the rest": 4}, "shares_within_0.3_eV_of_the_conduction_band_bottom_percent": {"Bi 6p": 46, "S 3p": 30, "Ir 5d": 10, "Bi 6s": 2, "the rest": 12}, "shares_of_the_highest_filled_state_percent": {"S 3p": 44, "Ir 5d": 39, "Bi 6p": 7, "Bi 6s": 5, "the rest": 4}, "shares_of_the_lowest_empty_state_percent": {"Bi 6p": 59, "S 3p": 15, "Ir 5d": 8, "Bi 6s": 1, "the rest": 17}}, "ground_state": {"method": "r²SCAN+rVV10", "program": "our DFT code", "energy_above_hull_meV_per_atom": 79, "magnetic_order": "none"}, "notes_on_the_results": {"notes": ["Part of Bi 6p lies far down, among the s bands, which pull its lower mark down to −12.5 eV, and can pull its centre too, which comes out at −4.65 eV, so neither is given as a value."]}, "run_times": {"this_property": ["Our DFT code, r²SCAN+rVV10 single point with density of states (20 atoms, 96 k-points, 450-point k-mesh for the density of states): 52 s on 16 vCPUs (AMD EPYC)."]}}